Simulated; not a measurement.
{"formula": "Co3Ru", "space_group": "P6_3/mmc", "property": "magnetic moments under pressure", "method": {"name": "r²SCAN, from cells of slightly less and more volume with the shape and atoms relaxed, at 0 K", "program": "dft", "known_error": "In our tests of r²SCAN on three strongly magnetic metals, the net moment's fall with pressure was within 12% of the measured one in two of them, but three times too small in YFe₂, and in 29 crystals whose d ln m/d ln V was 1 or more, another meta-GGA found no magnetic order in half, and typically differed by a factor of two in the rest."}, "notes": ["The remaining notes are on the crystal's structure and ground state.", "r²SCAN puts the magnetic metals Cr, Fe and Co too low in energy beside many of their compounds, so one that has been made can seem unstable, most of all where that element is among its competing phases.", "r²SCAN can give a metal moments that are too large, or that the real one lacks, and can choose the wrong order."], "caution": "Some of these results are doubtful; see the notes after them.", "structure": {"cell": {"a": 5.088, "c": 4.15}, "sites": [["Co", "6h", 0.8371, 0.6742, 0.25], ["Ru", "2c", "1/3", "2/3", 0.25]], "relaxed_in": "r²SCAN", "starting_structure": "a calculated one from the Materials Project"}, "values": {"log_moment_slope_with_log_volume": 1.77, "hydrostatic_bulk_modulus_GPa": 194}, "ground_state": {"method": "r²SCAN", "program": "dft", "energy_above_hull_meV_per_atom": 173, "magnetic_order": "ferromagnetic"}, "notes_on_the_results": {"notes": ["With 2% less and more volume (steps of 0.02 in ln V), and the shape and atoms relaxed, in the same magnetic order, the pressure changes by +4.20 and −3.57 GPa, which is a bulk modulus of 194 GPa. Each 1% of volume changes a by 0.30% and c by 0.40%.", "The integral of the spin density's size, which is 1.85 μB per atom, changes by −3.30% when squeezed and by +3.80% when stretched, so d ln m/d ln V is 1.77. The net moment changes by −0.210 and +0.244 μB per formula unit.", "Its elastic constants didn't settle whether the structure is mechanically stable, and these results are for it with its symmetry kept.", "The remaining notes are on the crystal's structure and ground state.", "Another structure of this formula, one built by analogy with a form of RuIr₃, in space group I4/mmm, lies 34 meV per atom below the crystal.", "The ground state leaves out spin–orbit coupling, which is strong on Ru, and can change or remove the moments, and with them the order and any gap."]}, "run_times": {"this_property": ["r²SCAN relaxation in a fixed cell, 5 runs (8 atoms, 1,200 k-points, spin-polarised): from 11 s (1 step) to 20 s (3 steps) on 16 vCPUs, summing to 74 s."]}}